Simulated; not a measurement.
{"formula": "W4O4(PO4)5", "space_group": "Cc", "property": "band gap and magnetic moments under pressure", "method": {"name": "r²SCAN+U (U = 3 eV on W), from cells of slightly less and more volume with the shape and atoms relaxed, at 0 K", "program": "dft", "known_error": "In our tests of r²SCAN on nine mostly stiff crystals without moments, the gap's dE/d ln V was on average 1.0 eV from the measured one and its dE/dP 7 meV per GPa, though a soft crystal's error per GPa can be many times that, and those tests say nothing of a magnet's slopes."}, "notes": ["The slopes leave out spin–orbit coupling, which can change them.", "The remaining notes are on the crystal's structure and ground state.", "The gap in r²SCAN+U may be too narrow, but a U on Mo or W can also open a gap in a crystal that is really a metal.", "The magnetic orders were compared without spin–orbit coupling, which is strong on W, and can change which is lowest.", "r²SCAN+U can choose the wrong magnetic order, or give one to a crystal that really has none.", "A U can give moments to a compound with one d electron that really has none, as it does the metal SrVO₃, and VO₂, whose ions really pair."], "caution": "Some of these results are doubtful; see the notes after them.", "values": {"gap_slope_with_pressure_meV_per_GPa": -10.7, "gap_slope_with_log_volume_eV": 0.56, "least_direct_gap_slope_with_log_volume_eV": 0.56, "log_moment_slope_with_log_volume": null, "hydrostatic_bulk_modulus_GPa": 52.5}, "structure": {"cell": {"a": 17.459, "b": 8.35, "c": 14.994, "beta": 119.39}, "sites": [["W", "4a", 0, 0.1855, 0], ["W", "4a", 0.0592, 0.3046, 0.3285], ["W", "4a", 0.2608, 0.3058, 0.8047], ["W", "4a", 0.3165, 0.1918, 0.1305], ["P", "4a", 0.1454, 0.3261, 0.9175], ["P", "4a", 0.1588, 0.0996, 0.5657], ["P", "4a", 0.172, 0.3288, 0.215], ["P", "4a", 0.4054, 0.0079, 0.8548], ["P", "4a", 0.4128, 0.4881, 0.7743], ["O", "4a", -0.0018, 0.0959, 0.2938], ["O", "4a", 0.067, 0.2504, 0.9159], ["O", "4a", 0.0785, 0.0055, 0.0457], ["O", "4a", 0.0912, 0.31, 0.1065], ["O", "4a", 0.1286, 0.4927, 0.3924], ["O", "4a", 0.1358, 0.1963, 0.4706], ["O", "4a", 0.1475, 0.2443, 0.2914], ["O", "4a", 0.169, 0.2405, 0.8448], ["O", "4a", 0.1809, 0.4937, 0.7369], ["O", "4a", 0.1839, 0.1977, 0.6597], ["O", "4a", 0.2258, 0.3241, 0.0282], ["O", "4a", 0.2349, 0.0159, 0.0837], ["O", "4a", 0.2518, 0.2513, 0.2209], ["O", "4a", 0.323, 0.0878, 0.8405], ["O", "4a", 0.3278, 0.3889, 0.9197], ["O", "4a", 0.3396, 0.3673, 0.7427], ["O", "4a", 0.3688, 0.1361, 0.0668], ["O", "4a", 0.3903, 0.0775, 0.2562], ["O", "4a", 0.3885, 0.3828, 0.1916], ["O", "4a", 0.4286, 0.4262, 0.3728], ["O", "4a", 0.4339, 0.1196, 0.4394], ["O", "4a", 0.4444, 0.3651, 0.5611], ["O", "4a", 0.4819, 0.1268, 0.8848], ["O", "4a", 0.492, 0.1129, 0.7133]], "relaxed_in": "r²SCAN+U (U = 3 eV on W)", "starting_structure": "a calculated one from the Materials Project"}, "ground_state": {"method": "r²SCAN+U", "program": "dft", "energy_above_hull_meV_per_atom": 7, "band_gap_eV": 1.54, "band_gap_with_spin_orbit_eV": 1.49, "magnetic_order": "ferromagnetic", "kind_of_order_is_decided_in_this_method": false}, "notes_on_the_results": {"notes": ["With 2% less and more volume (steps of 0.02 in ln V), and the shape and atoms relaxed, in the same magnetic order, the pressure changes by +1.05 and −1.05 GPa, which is a bulk modulus of 52.5 GPa. Each 1% of volume changes a by 0.58%, b by 0.11% and c by 0.35%, and the angles too.", "The r²SCAN+U gap changes by −8 meV when squeezed and by +15 meV when stretched, so dE/d ln V is 0.56 eV and dE/dP is −10.7 meV per GPa. The two sides differ, so that slope is rough.", "The gap stays direct, so the least direct gap has nearly the same slope.", "The moments are too weak for a slope, at 0.038 μB per atom. From the squeezed cell to the stretched one, the integral of the spin density's size is 0.038, 0.038 and 0.038 μB per atom.", "A slope of under 1 eV in the volume is within the method's error, so even its sign is unsure.", "The remaining notes are on the crystal's structure and ground state.", "The magnetic order is undecided, since the lowest states are too close to rank with confidence. The spins lie 8.2 Å or more apart and hardly couple, so they would be paramagnetic at all but the lowest temperatures."]}, "run_times": {"this_property": ["r²SCAN+U relaxation in a fixed cell, 9 runs (66 atoms, 48 k-points, spin-polarised): from 5.4 min (5 steps) to 21 min (9 steps) on 16 vCPUs (Intel Xeon), summing to 1.8 h.", "r²SCAN+U single point with band energies, 3 runs (66 atoms, 48 k-points, spin-polarised): from 4.9 min (bands at 32 k-points) to 8.7 min (bands at 33 k-points) on 16 vCPUs (Intel Xeon), summing to 19 min.", "Together these used 34 vCPU-hours."]}}